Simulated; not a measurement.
{"formula": "MgNbMoO6", "space_group": "P4_2nm", "property": "electric field gradients and quadrupole couplings", "method": {"name": "r²SCAN+U (U = 2.7 eV on Mo)", "program": "dft", "known_error": "In our tests on 74 crystals, none a known magnet or with a U, 83 quadrupole couplings lay typically 10% from the measured ones, but small ones can be far off, and in four salts with nearly degenerate d orbitals Fe's Mössbauer splittings were mostly 1.6 to 3 times too large."}, "notes": ["The gradients are for atoms at rest. Vzz is the tensor's principal value of largest size. A coupling is the size of eQVzz/h, for the isotope's tabulated quadrupole moment Q (Stone, IAEA, INDC(NDS)-0833, 2021). A site's number counts its element's sites in the structure's order.", "The gradients are those of the magnetic state, whose order, uneven filling of the orbitals or slight distortion can give a site a gradient or an asymmetry that the structure's symmetry forbids. Where it makes a site's atoms differ, the largest is given. An NQR line leaves out the hyperfine field of that order, which would split it.", "The remaining notes are on the crystal's structure and ground state.", "The gap in r²SCAN+U may be too narrow, but a U on Mo or W can also open a gap in a crystal that is really a metal.", "r²SCAN+U can choose the wrong magnetic order, or give one to a crystal that really has none.", "A U can give moments to a compound with one d electron that really has none, as it does the metal SrVO₃, and VO₂, whose ions really pair."], "caution": "Some of these results are doubtful; see the notes after them.", "structure": {"cell": {"a": 4.653, "c": 9.337}, "sites": [["Mg", "2a", 0, 0, 0], ["Nb", "2a", 0, 0, 0.3415], ["Mo", "2a", 0, 0, 0.6679], ["O", "4c", 0.1928, 0.1928, 0.4974], ["O", "4c", 0.2035, 0.2035, 0.8252], ["O", "4c", 0.2116, 0.2116, 0.1734]], "relaxed_in": "r²SCAN+U (U = 2.7 eV on Mo)", "starting_structure": "a calculated one from the Alexandria database"}, "values": {"sites": {"Mg": {"Vzz_1e21_V_per_m2": -1.32, "asymmetry": 0.48, "isotope": "25Mg", "quadrupole_coupling_size_MHz": 6.37, "highest_NQR_line_MHz": 1.84}, "Nb": {"Vzz_1e21_V_per_m2": 9.37, "asymmetry": 0.95, "Vzz_axis": "at right angles to c", "isotope": "93Nb", "quadrupole_coupling_size_MHz": 72.5, "highest_NQR_line_MHz": 11.2}, "Mo": {"Vzz_1e21_V_per_m2": 1.47, "asymmetry": 0.8, "isotope": "95Mo", "quadrupole_coupling_size_MHz": 0.782, "highest_NQR_line_MHz": 0.214}, "O1": {"Vzz_1e21_V_per_m2": 3.3, "asymmetry": 0.08, "isotope": "17O", "quadrupole_coupling_size_MHz": 2.04, "highest_NQR_line_MHz": 0.612}, "O2": {"Vzz_1e21_V_per_m2": 2.87, "asymmetry": 0.42, "isotope": "17O", "quadrupole_coupling_size_MHz": 1.77, "highest_NQR_line_MHz": 0.516}, "O3": {"Vzz_1e21_V_per_m2": -1.79, "asymmetry": 0.65, "isotope": "17O", "quadrupole_coupling_size_MHz": 1.11, "highest_NQR_line_MHz": 0.31}}}, "ground_state": {"method": "r²SCAN+U", "program": "dft", "energy_above_hull_meV_per_atom": 55, "magnetic_order": "ferromagnetic", "kind_of_order_is_decided_in_this_method": false}, "notes_on_the_results": {"notes": ["By Löwdin's projections, Nb's d orbitals hold 2.98 electrons, and dxy + dx²−y² − (dxz + dyz)/2 − dz² is +0.10, with z along the axis of Vzz. These counts move charge from anions to cations, so they compare only between sites with like neighbours, and to about 0.03 electron. A positive imbalance makes Vzz more positive, but uneven p orbitals, which aren't counted, often outweigh it.", "Where the asymmetry is near 1, Vzz's sign and axis say little.", "The remaining notes are on the crystal's structure and ground state.", "The magnetic order is undecided, since the lowest states are too close to rank with confidence.", "The gap depends on the order: in r²SCAN+U and on the same k-points, another state, with opposed spins and no net moment, has a gap that is 0.22 eV wider.", "The electrons with a U may settle in several states, and this is the lowest that a search found in this cell."]}, "run_times": {"this_property": ["r²SCAN+U single point with electric field gradients (18 atoms, 196 k-points, spin-polarised): 53 s on 4 vCPUs (AMD EPYC).", "r²SCAN+U single point (18 atoms, 196 k-points, spin-polarised): 69 s on 4 vCPUs (AMD EPYC).", "Together these used 8.1 vCPU-minutes."]}}